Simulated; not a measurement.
{"formula": "NaYb2F7", "space_group": "Cmm2", "property": "relaxed structure and formation energy", "method": {"name": "r²SCAN", "program": "our DFT code", "known_error": "On oxides and halides in our tests, it missed measured formation enthalpies by 0.07 eV per atom and volumes by 1% on average. Its competing phases and elements may have used any of our builds. Put on one zero, their energies agreed within 0.13 meV per atom in nine of ten, but about one magnetic run in fifty ended in another state."}, "notes": ["The values with spin–orbit coupling rest on a further run, with no atom moved and the spins started along c. All the others leave it out. In our tests on six compounds, our DFT code and VASP differed by 0.01 eV per atom on average in the coupling's effect on the formation energy.", "The hull is built from a list of measured and predicted phases of these elements, in the same method. Most of those were relaxed by a learned potential and then loosely by DFT, which in a few left the potential's cell as it was.", "A label such as F1 counts that element's sites, in the structure's order.", "The formation energy is relative to bcc Na, fcc Yb and F₂ molecules.", "Our list of phases has no other structure of this formula, so none was compared.", "r²SCAN binds trivalent Yb too weakly, by about 0.6 eV for each Yb atom beyond its usual error, and divalent YbCl₂ by 0.4, in our tests against measurement. It also puts Yb's filled 4f levels too high, which narrows the gap of a compound of divalent Yb or closes it.", "Its gap is called direct or indirect in the zone of the magnetic cell, which is twice as large as the crystal's primitive cell and folds its bands.", "Beside the open 4f shell of trivalent Ce, Eu or Yb, the gap in r²SCAN usually opens at the 4f levels, and was 4 to 8 times too narrow in our tests on five oxides.", "With spin–orbit coupling a gap in r²SCAN is usually too narrow, so it needn't be nearer the real one than the gap without.", "r²SCAN can choose the wrong magnetic order, or give one to a crystal that really has none."], "caution": "Some of these results are doubtful; see the notes after them.", "values": {"formation_energy_eV_per_atom": -3.859, "energy_above_hull_meV_per_atom": 57, "cohesive_energy_eV_per_atom": 4.99, "band_gap_eV": 1.02, "gap_is_direct": false, "least_direct_gap_eV": 1.14, "density_g_per_cm3": 4.93, "volume_Å3_per_atom": 16.91, "magnetic_order": "antiferromagnetic", "kind_of_order_is_decided_in_this_method": false, "net_moment_μB_per_formula_unit": 0.0, "formation_energy_with_spin_orbit_eV_per_atom": -3.884, "band_gap_with_spin_orbit_eV": 0.84, "dimensions_of_bonding": 3, "is_polar": true, "nearest_neighbours_Å": {"Yb–F": 2.14, "Na–F": 2.19}, "neighbours": {"Na": "4 F at 2.19 Å [NaF₄, all to one side, with angles of 73, 102 and 156°]", "Yb": "7 F at 2.14 to 2.25 Å [YbF₇ pentagonal bipyramid]", "F1": "2 Yb at 2.17 Å (178° apart)", "F2": "2 Yb at 2.14 and 2.15 Å (176° apart)", "F3": "1 Na at 2.19 Å and 2 Yb at 2.21 and 2.25 Å"}, "shortest_distances_of_other_pairs_Å": {"Na–Yb": 3.57, "Yb–Yb": 3.72}, "lowest_mixture_of_other_formulas": [{"formula": "NaYbF4", "space_group": "I4_1/amd", "share_of_atoms": 0.6, "formation_energy_eV_per_atom": -3.779, "structure_is_from": "the Materials Project"}, {"formula": "YbF3", "space_group": "Pnma", "share_of_atoms": 0.4, "formation_energy_eV_per_atom": -4.123, "structure_is_from": "the Materials Project"}], "energy_above_that_mixture_meV_per_atom": 57}, "structure": {"cell": {"a": 6.909, "b": 11.42, "c": 4.286}, "sites": [["Na", "2a", 0, 0, 0], ["Yb", "4e", 0, 0.3099, 0.1109], ["F", "2b", 0, 0.5, 0.1041], ["F", "4e", 0, 0.3031, 0.6103], ["F", "8f", 0.1879, 0.1487, 0.1054]], "relaxed_in": "r²SCAN", "before_relaxation": {"source": "a guess, made by putting other elements into another crystal's structure, and relaxing or resizing it with learned potentials", "space_group": "Cmm2", "cell": {"a": 6.879, "b": 11.345, "c": 4.273}, "sites": [["Na", "2a", 0, 0, 0], ["Yb", "4e", 0, 0.3094, 0.1359], ["F", "2b", 0, 0.5, 0.1257], ["F", "4e", 0, 0.3024, 0.6351], ["F", "8f", 0.1879, 0.1471, 0.1293]]}}, "notes_on_the_results": {"notes": ["DFT reaches this structure both by itself and after a learned potential has taken the relaxation's first steps. No distortion of lower symmetry was looked for, except any that an order of spins or orbitals brings, so the crystal may be unstable against one.", "Through its 4 F, Na shares edges with 2 Yb, and corners with 4 Yb. Through its 7 F, Yb shares edges with 1 Na and 2 Yb, and corners with 2 Na and 3 Yb.", "The relaxed crystal is itself among the listed phases, one built by analogy with a form of KYb₂F₇.", "The magnetic order is undecided, since the states that were compared may fill their orbitals differently."]}, "run_times": {"relaxation_and_ground_state": ["The learned potential PET-MAD, first guess at the structure, which DFT may not use (10 atoms): 14 s on 4 vCPUs (AMD EPYC).", "Our DFT code, r²SCAN single point, 40 runs: from 7 s (10 atoms, 45 k-points, light settings) to 34 s (10 atoms, 252 k-points, spin-polarised) on 4 vCPUs (AMD EPYC), summing to 11 min.", "Our DFT code, r²SCAN single point, 4 runs (spin-polarised): from 15 s (10 atoms, 324 k-points) to 35 s (20 atoms, 162 k-points) on 16 vCPUs (AMD EPYC), summing to 96 s.", "Our DFT code, r²SCAN relaxation, 3 runs (10 atoms, spin-polarised): from 23 s (45 k-points, 4 steps) to 53 s (48 k-points, 9 steps) on 4 vCPUs (AMD EPYC), summing to 1.8 min.", "Our DFT code, r²SCAN relaxation, 2 runs (20 atoms, 162 k-points, spin-polarised, 6 steps): 57 to 62 s each on 16 vCPUs (AMD EPYC).", "Our DFT code, r²SCAN single point with band energies, 3 runs (20 atoms, spin-polarised): from 17 s (24 k-points, bands at 12 k-points) to 67 s (162 k-points, bands at 71 k-points) on 16 vCPUs (AMD EPYC), summing to 2.2 min.", "Our DFT code, r²SCAN+SOC single point with band energies, 2 runs (20 atoms, 24 k-points): 41 s (bands at 12 k-points) and 41 s (with a search for the band edges over many further k-points) on 16 vCPUs (AMD EPYC).", "Together these used 2.8 vCPU-hours."]}}